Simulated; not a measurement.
{"formula": "LaRh2Zn2B", "space_group": "P4/mmm", "property": "barrier to an atom's migration", "of": {"atom": "B", "mechanism": "vacancy", "path": "the easiest"}, "method": {"name": "r²SCAN in a supercell, on paths from nudged elastic bands in the learned potential PET-MAD", "program": "The DFT code, with UPET 0.3.1 and ASE 3.30 for the paths", "known_error": ""}, "notes": ["The barrier is the least energy, above the lowest form of one isolated vacancy, at which the hops that were found join into an endless path. The energy to make the vacancy, its binding to other defects, and zero-point motion are left out.", "The supercell has 48 atoms and repeats every 10.1 Å, with the crystal's lattice held. The vacancy is neutral, since the crystal is a metal.", "The potential's own figures and the size corrections come from structures that the learned potential PET-MAD relaxed and DFT didn't. The potential was trained on r²SCAN.", "Each energy has its own size correction, for the strain between the defect and its periodic copies, which the potential finds in a cell of 288 atoms.", "The limiting hop is that of DFT's path, and needn't be the one that sets the potential's own barrier.", "The search follows a limited number of forms and hops, and can miss a lower path.", "Fixed settings of the search for hops, unless a run says otherwise: BFGS relaxes the defect's forms to 0.015 eV/Å or for 150 steps, whichever comes first. Each hop is first relaxed halfway along, in up to 5 of the roomiest ways past the atoms in between. Only hops that may bear on a barrier, and a few more, get a band, by one of those ways. Another way gets one only if its middle lies below that band's top, so a lower way can be missed. A band starts with 5 to 9 images between its ends, and has springs of 1 eV/Å² and the improved tangent. FIRE moves it to 0.3 eV/Å or for 25 steps, and then, with its top image climbing and looser limits for the others, to 0.04 eV/Å or for 80 steps. A band that passes a resting place is split there. A top image that hasn't settled is then moved on its own, by BFGS. A hop is given up if its ends relax to other places, if over 0.12 eV/Å is left on its top image, or if an atom jumps over 2.2 Å between images. In a larger cell BFGS relaxes each form and saddle to 0.01 eV/Å or for 110 steps, with a saddle kept from moving along its unstable mode, or along its band if none is found. It counts as lost there if its fastest atom's distance to one of its 4 nearest neighbours changes by over 0.3 Å. Any band still running 120 minutes into the search is stopped, and so is any relaxation at 180 minutes.", "Fixed settings of the denser bands in PET-MAD: up to 12 hops that still have no saddle, and may decide the easiest path or the barrier that was asked for, get such bands from two starts, and keep the lower. Those have 7 to 35 images between their ends, whatever number the run has set, and springs of 5 eV/Å². FIRE moves them whole for up to 250 steps, and only then do their top images climb, by BFGS. They are given up 220 minutes into the search, and in this potential the search's other two limits on time are 180 minutes longer than usual.", "Fixed settings of DFT's correction of a hop: it takes up to 10 quasi-Newton steps, which start from the potential's force constants and move no atom over 0.2 Å. They end once the next is predicted to change the energy by under 0.02 eV, or 0.06 after the last that is allowed, and that change is added. A saddle whose first forces reach 0.15 eV/Å (rms) is also tested by a step off it, if any step is left."], "structure": {"cell": {"a": 4.133, "c": 5.755}, "sites": [["La", "1a", 0, 0, 0], ["Rh", "2e", 0, 0.5, 0.5], ["Zn", "2h", 0.5, 0.5, 0.2267], ["B", "1b", 0, 0, 0.5]], "relaxed_in": "r²SCAN", "starting_structure": "a calculated one from the Alexandria database"}, "values": {"barrier_eV": 2.19, "path_crosses_the_crystal": "in the ab plane", "hops_calculated_in_DFT": [{"between": "two B sites", "length_Å": 4.13, "direction": "along a", "saddle_above_the_lowest_form_eV": 2.19}, {"between": "two B sites", "length_Å": 5.85, "direction": "along ⟨110⟩", "saddle_above_the_lowest_form_eV": 2.36}], "neighbours_of_the_moving_atom": {"at_the_limiting_saddle": "2 Rh at 1.83 to 1.88 Å and 2 Zn at 2.11 Å", "nearest_other_atom_there": "Rh at 2.86 Å", "nearest_Rh_there_had_they_not_moved": "1.37 to 1.62 Å", "nearest_Rh_when_it_is_on_its_lattice_site": "4 at 2.07 Å"}, "size_correction_in_the_barrier_eV": -0.27, "by_the_learned_potential_alone": {"barrier_eV": 1.92, "energies_along_the_limiting_hop_without_size_correction_eV": [0.0, 0.67, 1.64, 2.29, 1.83, 1.51, 1.83, 2.28, 1.59, 0.68, 0.0], "limiting_hop_bows_by_Å": 1.8}}, "ground_state": {"method": "r²SCAN", "program": "dft", "energy_above_hull_meV_per_atom": 50, "magnetic_order": "none"}, "notes_on_the_results": {"notes": ["In the potential, and before any correction for the cell's size, the limiting hop has a resting place on the way, 0.78 eV below the saddle.", "On the potential's vacancy and saddle, r²SCAN found forces of 0.11 eV/Å (rms). Relaxing them in r²SCAN moved atoms by up to 0.16 Å. That took 1 step for the vacancy and 1 step for the saddle.", "Of 3 candidate hops, the potential has a finished band for each. With no correction for the cell's size, it has the limiting hop's top at 2.29 eV. The lowest hop that this calculation left to the potential is one of 5.76 Å along c, with its top at 3.46 eV by a path that bows 2.7 Å.", "Joining hops into one network in all three directions takes 3.79 eV without a size correction, by a calculation that rests partly on structures which only the potential relaxed. The search tries no hop longer than 6.3 Å, and the 3.79 eV hop is nearly that long, so it may have missed a lower path. As the potential relaxes it, the path of the 3.79 eV hop bows 2.7 Å, so there may be other ways between its ends, which weren't followed.", "In the supercell the potential has 2.24 eV for the saddle that limits its own easiest path, and on the same structures, with no atom moved, a second potential, PET-OMat, has 2.70 eV."]}, "run_times": {"this_property": ["The learned potential PET-MAD, relaxations and nudged elastic bands for a vacancy's hops, then single points of the smaller cell in PET-OMat (47 atoms, at least 3 paths, minima and saddles relaxed again with 287 atoms): 11 min on 16 vCPUs (Intel Xeon).", "The learned potential PET-MAD, finite-difference Hessian to precondition DFT's steps, 3 runs (47 atoms): 32 to 42 s each on 4 vCPUs (Intel Xeon), summing to 1.8 min.", "r²SCAN single point, 6 runs (47 atoms, 4×4×4 k-mesh): 22 to 64 s each on 16 vCPUs, summing to 4.1 min.", "Together these used 4.1 vCPU-hours."]}}